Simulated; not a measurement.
{"material": "amorphous Al₅₇Si₃₁Mg₁₂ oxide", "family": "silicate glasses and oxynitrides", "design": {"base": "Al", "second": "Si", "second_percent": 31, "third": "Mg", "third_percent": 12, "fourth": null, "fourth_percent": 0, "nitrogen": 0}, "nominal_atomic_percent": {"Al": 21.97, "Mg": 4.62, "O": 61.46, "Si": 11.95}, "method": "One cell of this glass, which learned potentials quenched from the melt and DFT then relaxed. One cell's values scatter about the glass's. Springs kept the hot anions from pairing. So fast a quench leaves more disorder than a real glass has, and the composition may really crystallise or unmix. VASP then calculated the cells in r²SCAN+rVV10 at one k-point, without spin. A cell counts as relaxed if no force is over 0.15 eV/Å. A learned potential proposes how the ions follow a strain or a field, and directions in which it slides are pinned. That can leave one cell's modulus a fifth too high. The moduli are Voigt's averages, an upper bound. Neighbours are counted within 1.32 times the cation's usual distance to its three nearest anions, and their means are over the cations. The mean bond length averages each kind of bond's median. The formation energy is from the elements' crystals and molecules, whose runs had their own cutoff and k-meshes, with no correction. The electrons' responses are plain r²SCAN's. The spectrum is of independent electrons on a finer mesh, with the empty bands raised by HSE06's shift. Tauc's line is fitted where α is 30,000 to 200,000 per cm, and no gap is given where it ends well below the cells' lowest transitions. The index is at 633 nm, from ε∞ in a finite field, with that spectrum's dispersion.", "check_against_measurements": {"summary": "Against measurements on dense films and bulk glasses of oxides and oxynitrides, this method's mean error, and its root-mean-square error in a change, were: density 1% low and 5% (45 cases); Young's modulus 18% low and 21% (29 cases); index 1% high and 3% (34 cases); dielectric constant κ 3% low and 37% (76 cases); Tauc gap 13% low and 23% (31 cases, and 1 with no value). Over amorphous materials of all sorts, they were 1% high and 2% for 50 bond lengths, and 1% high and 13% for 53 coordination numbers. No formation energy or thermal conductivity was compared.", "properties": {"density": {"bar": "met", "least_change_taken_as_resolved": "12%"}, "Young's modulus": {"bar": "missed, with an error in a change of 21% (23% among films), against a bar of 11% and 64% for predicting no change", "least_change_taken_as_resolved": "26%"}, "refractive index": {"bar": "missed, with an error in a change of 4.1% among films, against a bar of 3.5% and 19% for predicting no change", "least_change_taken_as_resolved": "7%"}, "dielectric constant κ": {"bar": "missed, with an error in a change of 37% (45% among films), against a bar of 15% and 90% for predicting no change", "least_change_taken_as_resolved": "57%"}, "Tauc gap": {"bar": "missed, with an error in a change of 23%, against a bar of 9% and 39% for predicting no change", "least_change_taken_as_resolved": "26%"}, "mean bond length": {"bar": "missed, with an error in a change of 2.7% among films, against a bar of 2% and 22% for predicting no change", "least_change_taken_as_resolved": "4%"}, "mean coordination number": {"bar": "missed, with an error in a change of 13% (15% among films), against a bar of 10% and 69% for predicting no change", "least_change_taken_as_resolved": "17%"}}}, "atoms_in_the_cell": {"Al": 22, "Mg": 4, "O": 61, "Si": 12}, "density_g_per_cm3": 2.793, "youngs_modulus_gpa": 116.76, "mean_coordination": 4.289, "mean_bond_length_angstrom": 1.768, "formation_energy_ev_per_atom": -3.109, "bulk_modulus_gpa": 95.31, "shear_modulus_gpa": 45.053, "failures": [], "structure_from_the_learned_potential": {"cubic_cell_side_angstrom": 10.597, "positions_angstrom": {"Al": [[4.714, 6.281, 8.882], [4.582, 3.545, 8.753], [3.892, 1.222, 5.646], [1.81, 9.823, 7.015], [6.193, 3.517, 5.97], [9.209, 6.432, 10.263], [9.459, 3.926, 9.348], [7.679, 10.154, 7.441], [7.139, 10.444, 2.143], [7.344, 3.024, 1.203], [10.33, 1.054, 2.924], [5.447, 0.77, 0.211], [9.319, 5.945, 6.959], [6.412, 7.747, 0.254], [3.742, 5.168, 6.004], [4.936, 5.165, 1.099], [9.017, 9.73, 4.438], [1.796, 9.214, 2.169], [6.024, 9.556, 5.31], [0.327, 0.899, 0.419], [10.113, 4.004, 1.771], [7.81, 5.512, 2.267]], "Mg": [[2.688, 9.919, 9.661], [0.852, 4.313, 4.595], [3.811, 3.209, 3.752], [3.582, 8.374, 4.962]], "O": [[4.969, 2.6, 5.21], [8.699, 0.094, 2.949], [0.878, 0.085, 1.947], [8.482, 3.75, 2.349], [6.66, 9.378, 0.849], [0.299, 2.95, 9.154], [6.948, 6.278, 3.535], [3.261, 9.277, 3.176], [10.054, 7.902, 10.033], [4.734, 10.345, 9.564], [6.004, 9.575, 7.252], [2.272, 6.171, 1.014], [9.796, 10.516, 10.199], [7.742, 10.06, 5.596], [6.79, 1.377, 1.34], [9.049, 5.584, 8.674], [0.476, 2.298, 4.14], [7.822, 6.331, 6.115], [9.227, 8.063, 4.176], [3.313, 7.214, 9.371], [5.883, 10.231, 3.453], [7.962, 3.134, 10.135], [0.919, 9.592, 8.488], [2.09, 3.595, 0.328], [2.716, 4.113, 5.096], [6.138, 3.411, 7.761], [1.077, 4.352, 2.572], [10.547, 10.581, 4.58], [1.572, 8.719, 5.685], [6.078, 7.278, 9.223], [2.967, 2.947, 8.557], [9.934, 4.87, 0.246], [5.658, 7.811, 5.166], [3.468, 1.274, 3.803], [4.232, 5.106, 7.656], [5.628, 2.292, 9.794], [3.342, 9.509, 7.746], [8.967, 9.201, 7.995], [2.575, 8.768, 0.646], [4.355, 10.119, 5.343], [4.712, 4.843, 10.016], [7.369, 0.969, 8.374], [6.374, 4.443, 1.613], [4.501, 1.198, 7.314], [2.892, 6.707, 5.844], [0.662, 6.374, 4.548], [1.834, 1.12, 10.12], [3.727, 4.416, 2.183], [4.304, 0.481, 1.507], [8.556, 3.156, 7.942], [1.924, 0.844, 6.144], [10.252, 2.175, 1.474], [9.96, 4.403, 6.113], [7.758, 6.626, 0.752], [10.009, 1.736, 6.44], [4.752, 6.996, 1.033], [5.534, 5.166, 5.425], [0.708, 7.983, 2.562], [0.251, 6.825, 7.024], [9.561, 5.912, 2.643], [7.777, 3.024, 5.474]], "Si": [[4.73, 10.347, 7.937], [1.293, 7.128, 5.876], [4.24, 0.027, 3.056], [3.209, 7.309, 0.35], [10.282, 7.127, 3.406], [9.068, 3.07, 6.412], [2.249, 4.639, 1.509], [10.045, 9.274, 9.191], [1.816, 2.693, 9.594], [6.595, 6.45, 5.07], [0.535, 1.266, 5.394], [7.103, 2.49, 8.802]]}}, "structure_relaxed_by_dft": {"cubic_cell_side_angstrom": 10.601, "positions_angstrom": {"Al": [[4.723, 6.285, 8.882], [4.582, 3.56, 8.748], [3.897, 1.23, 5.654], [1.811, 9.828, 7.022], [6.194, 3.529, 5.968], [9.214, 6.42, 10.262], [9.461, 3.92, 9.353], [7.681, 10.16, 7.442], [7.142, 10.443, 2.137], [7.345, 3.019, 1.207], [10.332, 1.056, 2.926], [5.426, 0.812, 0.208], [9.323, 5.947, 6.961], [6.428, 7.732, 0.26], [3.745, 5.178, 6.005], [4.936, 5.158, 1.101], [9.018, 9.735, 4.436], [1.796, 9.216, 2.171], [6.029, 9.568, 5.311], [0.33, 0.898, 0.425], [10.114, 4.004, 1.774], [7.814, 5.503, 2.269]], "Mg": [[2.694, 9.921, 9.664], [0.848, 4.319, 4.598], [3.799, 3.213, 3.755], [3.59, 8.386, 4.967]], "O": [[4.961, 2.613, 5.218], [8.703, 0.098, 2.949], [0.883, 0.086, 1.952], [8.485, 3.745, 2.351], [6.685, 9.337, 0.883], [0.299, 2.953, 9.149], [6.951, 6.272, 3.534], [3.261, 9.286, 3.178], [10.056, 7.891, 10.031], [4.743, 10.357, 9.579], [6.007, 9.582, 7.254], [2.271, 6.166, 0.999], [9.807, 10.513, 10.208], [7.747, 10.068, 5.599], [6.793, 1.367, 1.322], [9.059, 5.577, 8.674], [0.474, 2.304, 4.142], [7.824, 6.328, 6.117], [9.235, 8.067, 4.182], [3.321, 7.222, 9.365], [5.881, 10.248, 3.453], [7.958, 3.137, 10.14], [0.923, 9.585, 8.495], [2.098, 3.582, 0.329], [2.712, 4.123, 5.101], [6.14, 3.424, 7.76], [1.074, 4.353, 2.57], [10.549, 10.587, 4.587], [1.576, 8.731, 5.687], [6.091, 7.272, 9.232], [2.967, 2.958, 8.551], [9.939, 4.864, 0.246], [5.668, 7.821, 5.163], [3.46, 1.278, 3.812], [4.233, 5.113, 7.657], [5.618, 2.311, 9.791], [3.344, 9.525, 7.756], [8.969, 9.207, 7.999], [2.575, 8.771, 0.647], [4.36, 10.133, 5.349], [4.713, 4.848, 10.018], [7.363, 0.968, 8.378], [6.373, 4.433, 1.618], [4.508, 1.207, 7.322], [2.899, 6.717, 5.846], [0.669, 6.379, 4.55], [1.836, 1.119, 10.122], [3.724, 4.416, 2.186], [4.298, 0.502, 1.51], [8.555, 3.154, 7.947], [1.927, 0.847, 6.152], [10.259, 2.176, 1.476], [9.96, 4.403, 6.112], [7.766, 6.598, 0.749], [10.011, 1.734, 6.445], [4.753, 6.989, 1.031], [5.532, 5.175, 5.423], [0.71, 7.979, 2.556], [0.25, 6.826, 7.026], [9.563, 5.903, 2.655], [7.774, 3.012, 5.477]], "Si": [[4.739, 10.357, 7.947], [1.298, 7.136, 5.88], [4.239, 0.035, 3.057], [3.209, 7.311, 0.343], [10.288, 7.125, 3.408], [9.068, 3.068, 6.416], [2.245, 4.636, 1.504], [10.051, 9.27, 9.197], [1.817, 2.692, 9.59], [6.597, 6.455, 5.071], [0.537, 1.269, 5.398], [7.103, 2.496, 8.802]]}}, "run_times": ["melt and quench on the learned potential PET-MAD-S 1.6 (with VASP's single points, to correct its pressure), 6 runs (99 to 101 atoms): 5,948 to 7,640 s each on 4 vCPUs (AMD EPYC).", "r²SCAN+rVV10 relaxation in VASP, 6 runs (99 to 101 atoms): 279 to 1,954 s each on 16 vCPUs (AMD EPYC, Intel Xeon).", "r²SCAN response to a field in VASP, 4 runs (99 to 101 atoms): 771 to 1,138 s each on 16 vCPUs (AMD EPYC, Intel Xeon).", "r²SCAN+rVV10 force constants in VASP, 4 runs (99 to 101 atoms): 491 to 721 s each on 16 vCPUs (AMD EPYC).", "r²SCAN+rVV10 elastic constants in VASP, 6 runs (99 to 101 atoms): 692 to 855 s each on 16 vCPUs (AMD EPYC, Intel Xeon).", "HSE06 levels in VASP, 4 runs (99 to 101 atoms): 109 to 119 s each on 16 vCPUs (AMD EPYC).", "r²SCAN optical spectrum in VASP, 4 runs (99 to 101 atoms): 371 to 500 s each on 16 vCPUs (AMD EPYC)."]}